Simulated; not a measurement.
{"formula": "Mg2Cu3In3", "space_group": "P6_3/mcm", "property": "Bader charges", "method": {"name": "r²SCAN, with Bader's analysis of the density", "program": "our DFT code", "known_error": "In our tests on over 100 crystals, our DFT code's and VASP's mean charges of an element differed by 0.01 e in the median, and by about 0.3 e at most, in perchlorates, where our DFT code's match a calculation with all the electrons."}, "notes": ["A Bader charge is not an oxidation state: in a salt it's usually smaller, and in an alloy it also counts how the atoms share the space.", "Our own script averages the atoms' charges, and gives any maximum of the density on a bond between two like atoms of a non-metal or metalloid to those atoms.", "Electrons between the atoms, as in an electride, count as an atom's unless the density has a maximum there."], "values": {"mean_charges_e": {"Mg": 1.56, "Cu": -1.01, "In": -0.03}, "mean_basin_volumes_Å3": {"Mg": 6.2, "Cu": 21.0, "In": 24.2}}, "structure": {"cell": {"a": 7.696, "c": 5.771}, "sites": [["Mg", "4d", "1/3", "2/3", 0], ["Cu", "6g", 0.3795, 0, 0.25], ["In", "6g", 0.7278, 0, 0.25]], "relaxed_in": "r²SCAN", "starting_structure": "a calculated one from the Alexandria database"}, "ground_state": {"method": "r²SCAN", "program": "our DFT code", "energy_above_hull_meV_per_atom": 88, "magnetic_order": "none"}, "run_times": {"this_property": ["Our DFT code, r²SCAN single point with Bader charges (16 atoms, 441 k-points): 85 s on 4 vCPUs (Intel Xeon)."]}}